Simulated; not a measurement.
{"formula": "LuMoO4", "space_group": "C2/c", "property": "a calculation that gave no result", "of": {"calculation": "a search for hops in a learned potential", "settings": {"ion": "O", "by": "interstitial"}}, "method": {"name": "a search for hops in a learned potential, for the crystal as relaxed in r²SCAN+U (U = 2.7 eV on Mo)", "program": "UPET 0.3.1, and the DFT code"}, "notes": ["The remaining notes are on the crystal's structure and ground state.", "The gap in r²SCAN+U may be too narrow, but a U on Mo or W can also open a gap in a crystal that is really a metal.", "r²SCAN+U can choose the wrong magnetic order, or give one to a crystal that really has none.", "A U can give moments to a compound with one d electron that really has none, as it does the metal SrVO₃, and VO₂, whose ions really pair."], "caution": "The crystal's structure or ground state is in some doubt; see the notes after the results.", "structure": {"cell": {"a": 6.89, "b": 10.843, "c": 5.028, "beta": 131.41}, "sites": [["Lu", "4e", 0, 0.1317, 0.25], ["Mo", "4e", 0, 0.6018, 0.25], ["O", "8f", 0.1508, 0.2924, 0.6428], ["O", "8f", 0.2458, 0.4664, 0.2129]], "relaxed_in": "r²SCAN+U (U = 2.7 eV on Mo)", "starting_structure": "a calculated one from the Alexandria database"}, "ground_state": {"method": "r²SCAN+U", "program": "dft", "energy_above_hull_meV_per_atom": 0, "magnetic_order": "antiferromagnetic"}, "notes_on_the_results": {"notes": ["No barrier is given for interstitial O, since the search in the learned potential failed to reach the saddle of a hop that may decide the barrier. So DFT had no sound path to calculate. The search ran in the learned potential PET-OMat, in a supercell of 96 atoms that repeats every 10.1 Å, with the crystal's lattice held. The interstitial and its saddles were then relaxed again in a cell of 192 atoms (13.2 Å), whose energies are given. The potential has no notion of charge. The interstitial can rest in several forms. Form A is spread out, with 4 O atoms off their sites in place of 3, whose sites span 2.79 Å. Form B, which is 0.18 eV higher, is at (0.10, 0.18, 0.84), with 2 Mo at 1.99 to 2.10 Å, 2 Lu at 2.50 Å and 6 O at 2.32 to 2.69 Å. Form C, which is 1.09 eV higher, is at (0.23, 0.21, 0.10), with 1 Mo at 2.03 Å and 1 O at 1.46 Å. Form D, which is 1.29 eV higher, is a pair of O atoms 1.44 Å apart that share one O2 site. Form F, which is 1.33 eV higher, is at (0.16, 0.19, 0.75), with 1 Mo at 2.10 Å, 1 Lu at 2.18 Å, 1 O at 1.44 Å and 1 more O at 2.16 Å. Form G, which is 1.42 eV higher, is at (0.24, 0.45, 0.04), with 1 Mo at 2.00 Å and 1 O at 1.44 Å. Form H, which is 1.73 eV higher, is at (0.16, 0.11, 0.75), with 1 Mo at 2.06 Å, 1 Lu at 2.16 Å and 1 O at 1.48 Å. Form E is 1.31 eV higher. Energies are counted from the interstitial's lowest form. The interstitial's lowest hops are one from form A to form B, in which 4 atoms move together, by 1.57, 1.05, 0.95 and 0.76 Å, with its saddle at 0.32 eV; one from form B to form B, of 1.02 Å in the ac plane, at 0.95 eV; one from form B to form F, of 0.81 Å, at 1.51 eV; one from form A to form G, in which 3 atoms move together, by 1.88, 0.95 and 0.79 Å, at 1.60 eV; one from form D to form H, in which 2 atoms move together, by 0.80 and 0.75 Å, at 1.80 eV. Of 40 candidate hops, 13 were followed to a saddle. The search dropped 3 of the 40 beforehand, for lying over about 5 eV halfway or for sliding to another resting place. As the potential relaxes them, without DFT, the hops that it followed to a saddle cross the crystal in the ab plane at 1.93 eV, which is at best an upper limit. That figure doesn't count as a value. Halfway along, and roughly relaxed by the potential in the smaller cell, one hop whose saddle wasn't reached lies at 0.65 eV. The search broke down there, so that is no result. Every barrier, place, length and energy here, but the perfect crystal's, comes from structures that the learned potential relaxed and DFT didn't. Fixed settings of the search for hops, unless a run says otherwise: BFGS relaxes the defect's forms to 0.015 eV/Å or for 150 steps, whichever comes first. Each hop is first relaxed halfway along, in up to 5 of the roomiest ways past the atoms in between. Only hops that may bear on a barrier, and a few more, get a band, by one of those ways. Another way gets one only if its middle lies below that band's top, so a lower way can be missed. A band starts with 5 to 9 images between its ends, and has springs of 1 eV/Å² and the improved tangent. FIRE moves it to 0.3 eV/Å or for 25 steps, and then, with its top image climbing and looser limits for the others, to 0.04 eV/Å or for 80 steps. A band that passes a resting place is split there. A top image that hasn't settled is then moved on its own, by BFGS. A hop is given up if its ends relax to other places, if over 0.12 eV/Å is left on its top image, or if an atom jumps over 2.2 Å between images. In a larger cell BFGS relaxes each form and saddle to 0.01 eV/Å or for 110 steps, with a saddle kept from moving along its unstable mode, or along its band if none is found. It counts as lost there if its fastest atom's distance to one of its 4 nearest neighbours changes by over 0.3 Å. Any band still running 120 minutes into the search is stopped, and so is any relaxation at 180 minutes. Fixed settings of the denser bands in PET-OMat: up to 12 hops that still have no saddle, and may decide the easiest path or the barrier that was asked for, get such bands from two starts, and keep the lower. Those have 7 to 35 images between their ends, whatever number the run has set, and springs of 5 eV/Å². FIRE moves them whole for up to 250 steps, and only then do their top images climb, by BFGS. They are given up 220 minutes into the search, and in this potential the search's other two limits on time are 180 minutes longer than usual. Within one search, any second potential only recalculates the energies, with no atom moved, and its figures aren't given here.", "The remaining notes are on the crystal's structure and ground state.", "A U works against bonds between atoms of Mo or W, and favours moments in their place. In this crystal, atoms of Mo or W have moments, and their polyhedra share edges or faces. Not all such neighbours really bond. But if these do, their moments, their couplings and the gap may be false, and a form with shorter bonds may be more stable. An oxide may also seem much more stable than it is: of 36 with such moments, the U lowered the energy above the hull in 28, and by over 100 meV per atom in 11."]}, "run_times": {"this_calculation": ["The learned potential PET-OMat, relaxations and nudged elastic bands for an interstitial's hops, then single points of the smaller cell in MACE-MPA-0 (97 atoms, at least 13 paths, minima and saddles relaxed again with 193 atoms): 4.1 h on 16 vCPUs (AMD EPYC)."]}}